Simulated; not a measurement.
{"formula": "Sc(NH3)Br3", "space_group": "P-1", "property": "large polarons", "method": {"name": "r²SCAN+rVV10, by Fröhlich's model and Feynman's solution of it, from the band masses, the Born charges and the vibrations at Γ, with the response to a field in r²SCAN", "program": "dft", "known_error": "In our tests on six simple semiconductors and halides, the electrons' coupling lay within 20% of the value that follows from measurements in five (listed by Devreese, arXiv:cond-mat/0004497) and was half of it in CuCl (whose measured phonon we took from memory), and holes, edges of d or f bands and compounds of Pb, Bi or Po weren't tested."}, "notes": ["Spin–orbit coupling is left out. Where an edge is made of the levels of Br, other than s levels, it can change that carrier's mass severalfold, and the other values change with the mass.", "Masses are in electron masses, at the polar phonons' energy from each band edge, and α is the Fröhlich coupling. The model leaves out short-range forces, which can trap a carrier whatever its α.", "Here k is in the reciprocal vectors of the cell that is given.", "The remaining notes are on the crystal's structure and ground state.", "The gap in r²SCAN+rVV10 is typically 20 to 30% too narrow, by our tests."], "caution": "Some of these results are doubtful; see the notes after them.", "values": {"electron_frohlich_coupling": 5.32, "electron_polaron_binding_meV": 175, "electron_polaron_mass_m_e": null, "hole_frohlich_coupling": 3.84, "hole_polaron_binding_meV": 123, "hole_polaron_mass_m_e": null, "mean_longitudinal_polar_phonon_meV": 30}, "structure": {"cell": {"a": 7.326, "b": 9.465, "c": 9.513, "alpha": 73.16, "beta": 77.44, "gamma": 79.06}, "sites": [["Sc", "2i", 0.0772, 0.1958, 0.4417], ["Sc", "2i", 0.4002, 0.3083, 0.0535], ["N", "2i", 0.2627, 0.2912, 0.5396], ["N", "2i", 0.3142, 0.794, 0.0412], ["H", "2i", 0.2057, 0.7702, 0.0044], ["H", "2i", 0.2331, 0.2671, 0.6535], ["H", "2i", 0.2498, 0.405, 0.5028], ["H", "2i", 0.2863, 0.7586, 0.1551], ["H", "2i", 0.3012, 0.9078, 0.0158], ["H", "2i", 0.4026, 0.254, 0.5135], ["Br", "2i", 0.0853, 0.4276, 0.2049], ["Br", "2i", 0.0973, 0.9586, 0.6728], ["Br", "2i", 0.2295, 0.6797, 0.4334], ["Br", "2i", 0.2245, 0.1845, 0.928], ["Br", "2i", 0.4051, 0.0799, 0.2937], ["Br", "2i", 0.4108, 0.5487, 0.8262]], "relaxed_in": "r²SCAN+rVV10", "starting_structure": "a measured one from the Crystallography Open Database"}, "ground_state": {"method": "r²SCAN+rVV10", "program": "dft", "energy_above_hull_meV_per_atom": 0, "magnetic_order": "none"}, "notes_on_the_results": {"notes": ["ε∞ is 3.38 and ε₀ is 6.11, and 1/ε∞ − 1/ε₀, as a mean over directions, is 0.129. The longitudinal polar modes that screen most lie between 16 and 52 meV. One mean stands for them only roughly.", "Electrons, at a point near k = (−0.13, 0.1, 0.11): the conductivity mass is 3.2, and α uses ⟨√m⟩² = 3.5. Summed over the polar modes, α is 5.32, and with a mean phonon of 30 meV the length √(ħ/2mω) is 6.0 Å. The polaron is bound by 175 meV, and its mass is 20. With the band's anisotropy, the coupling is taken to add to the polaron's mass as α = 5.82 would in a round band. The polaron's mass counts as no value, since at so strong a coupling it rises steeply with any error in α, and the carrier may trap itself.", "Holes, at Γ: the conductivity mass is 1.2, and α uses ⟨√m⟩² = 1.7. Summed over the polar modes, α is 3.84, and with a mean phonon of 30 meV the length √(ħ/2mω) is 8.6 Å. The polaron is bound by 123 meV, and its mass is 7.7. With the band's anisotropy, the coupling is taken to add to the polaron's mass as α = 5.94 would in a round band. By direction and band, the masses run from about 0.44 to 15 or more, so one mass stands for them only roughly. The polaron's mass counts as no value, since at so strong a coupling it rises steeply with any error in α, and the carrier may trap itself.", "The lowest vibration at Γ, at 23 cm⁻¹, is too near zero to tell whether the crystal would distort."]}, "run_times": {"this_property": ["r²SCAN+rVV10 finite-difference Γ-point phonons with their ground state (32 atoms, 18 k-points): 15 min on 16 vCPUs (Intel Xeon).", "r²SCAN DFPT permittivity and Born charges with their ground state (32 atoms, 18 k-points, further k-points of its own for the field's response): 40 s on 16 vCPUs (Intel Xeon).", "r²SCAN+rVV10 single point with band energies, 3 runs (32 atoms, 18 k-points): from 8 s (bands at 1 k-point) to 55 s (bands at 393 k-points) on 16 vCPUs, summing to 94 s.", "Together these used 4.5 vCPU-hours."]}}